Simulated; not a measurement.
{"formula": "ErCuS2", "space_group": "Pnma", "property": "phonon spectrum", "method": {"name": "harmonic phonons by finite displacements in r²SCAN", "program": "Our DFT code for the forces and phonopy 4.13 for the interpolation, with our own scripts for the force constants and sums", "known_error": "In our tests of r²SCAN on insulators without moments, the highest optical frequency at Γ, without any longitudinal shift, was typically 1.3% from the measured one (91 crystals) and the entropy at 298 K 1.2% (62), with nine in ten within about 6 and 4%, but one soft polar mode was 30% too low."}, "notes": ["The force constants are from frozen waves at 8 distinct wavevectors, on a superlattice that is at least 7 Å across.", "The LO–TO splitting is from Born charges and ε∞ found by perturbation theory in our DFT code with r²SCAN.", "The optical frequencies at Γ are without the shift of the longitudinal modes.", "On a superlattice under 10 Å across the displacements may be off by 5% or more, since it has few of the long waves on which they rest.", "The sums over the modes are given whether or not the crystal survives to each temperature, and leave out anharmonicity and thermal expansion.", "The sums also lack the part of the 4f electrons that are held in the core.", "An instability between the calculated wavevectors could be missed, as could a weak one to a uniform strain.", "The Debye temperature is that of a Debye spectrum with the same mean frequency, and can lie far from the usual one, which rests on the sound waves.", "The dispersion's lines are in the reciprocal axes of the conventional cell, and run from Γ up to the wave that doubles the primitive cell. A point with * is interpolated, which is least sure for the lowest branches, and can make a real mode imaginary. At ζ = 0 the longitudinal modes have their shift for that direction. On a superlattice under 10 Å across, a low mode with * can be off by half or more, as one was in our test of HfVGe.", "Wavevectors q are in the reciprocal axes of the conventional cell.", "Our tests of these vibrations against measurement had no crystal with a partly filled 4f shell in the core.", "The remaining notes are on the crystal's structure and ground state.", "Er is calculated as trivalent, with its 4f electrons held in the core, so their moment and levels are left out. Its PAW file is pslibrary's, regenerated with an added f projector that was set by agreement with VASP.", "r²SCAN puts Cu's and Ag's filled d levels too high, so such a compound's gap is typically 0.6 to 1.1 eV too narrow, and can close."], "structure": {"cell": {"a": 13.278, "b": 3.911, "c": 6.214}, "sites": [["Er", "4c", 0.1341, 0.25, 0.0003], ["Cu", "4c", 0.4556, 0.25, 0.1215], ["S", "4c", 0.2956, 0.25, 0.2595], ["S", "4c", 0.4603, 0.25, 0.744]], "relaxed_in": "r²SCAN", "starting_structure": "a measured one from the Crystallography Open Database"}, "values": {"has_imaginary_modes": false, "highest_frequency_cm-1": 372, "optical_frequencies_at_gamma_cm-1": [36, 53, 63, 65, 68, 68, 69, 76, 78, 79, 84, 84, 87, 90, 92, 100, 106, 124, 129, 139, 147, 194, 201, 208, 215, 219, 231, 232, 237, 239, 242, 242, 242, 243, 244, 246, 247, 255, 273, 320, 320, 327, 330, 350, 371], "highest_longitudinal_frequency_at_gamma_cm-1": 372, "frequencies_at_zone_boundary_cm-1": {"q = (1/2, 0, 0)": [25, 25, 33, 33, 53, 53, 65, 65, 69, 69, 74, 74, 82, 82, 84, 84, 91, 91, 105, 105, 131, 131, 142, 142, 197, 197, 219, 219, 230, 230, 236, 236, 241, 241, 241, 241, 246, 246, 249, 249, 274, 274, 320, 320, 329, 329, 371, 371], "q = (1/2, 0, 1/2)": [40, 40, 53, 53, 57, 57, 62, 62, 67, 67, 75, 75, 85, 85, 87, 87, 104, 104, 109, 109, 122, 122, 134, 134, 208, 208, 216, 216, 217, 217, 227, 227, 237, 237, 243, 243, 254, 254, 254, 254, 270, 270, 313, 313, 344, 344, 345, 345], "q = (0, 0, 1/2)": [40, 40, 50, 50, 62, 62, 62, 62, 67, 67, 74, 74, 85, 85, 87, 87, 103, 103, 109, 109, 121, 121, 135, 135, 208, 208, 215, 215, 218, 218, 227, 227, 236, 236, 241, 241, 254, 254, 257, 257, 269, 269, 314, 314, 343, 343, 346, 346], "q = (0, 1/2, 1/2)": [64, 64, 67, 67, 71, 71, 73, 73, 84, 84, 85, 85, 88, 88, 88, 88, 95, 95, 107, 107, 139, 139, 150, 150, 217, 217, 219, 219, 234, 234, 236, 236, 248, 248, 253, 253, 275, 275, 283, 283, 295, 295, 305, 305, 327, 327, 333, 333], "q = (1/2, 1/2, 1/2)": [67, 67, 67, 67, 72, 72, 72, 72, 84, 84, 84, 84, 88, 88, 88, 88, 100, 100, 100, 100, 145, 145, 145, 145, 219, 219, 219, 219, 234, 234, 234, 234, 250, 250, 250, 250, 280, 280, 280, 280, 300, 300, 300, 300, 330, 330, 330, 330], "q = (0, 1/2, 0)": [68, 68, 68, 68, 70, 70, 76, 76, 79, 79, 83, 83, 86, 86, 88, 88, 103, 103, 112, 112, 138, 138, 148, 148, 217, 217, 226, 226, 236, 236, 237, 237, 258, 258, 264, 264, 272, 272, 280, 280, 296, 296, 302, 302, 327, 327, 332, 332], "q = (1/2, 1/2, 0)": [69, 69, 69, 69, 72, 72, 72, 72, 80, 80, 80, 80, 87, 87, 87, 87, 107, 107, 107, 107, 144, 144, 144, 144, 221, 221, 221, 221, 237, 237, 237, 237, 261, 261, 261, 261, 277, 277, 277, 277, 298, 298, 298, 298, 330, 330, 330, 330]}, "dispersion_cm-1": {"(ζ, 0, 0)": {"ζ = 0": [0, 0, 0, 36, 53, 63, 65, 68, 69, 69, 76, 78, 79, 84, 84, 87, 92, 97, 100, 106, 124, 129, 139, 149, 194, 201, 215, 219, 231, 232, 235, 237, 239, 242, 242, 242, 243, 246, 247, 251, 273, 275, 320, 320, 327, 330, 371, 372], "ζ = 1/4*": [13, 17, 27, 33, 46, 64, 67, 69, 69, 69, 71, 76, 80, 84, 84, 84, 91, 93, 99, 110, 124, 135, 137, 147, 195, 200, 217, 219, 230, 233, 233, 238, 239, 241, 241, 242, 245, 247, 247, 251, 273, 275, 320, 320, 328, 330, 371, 372], "ζ = 1/2": [25, 25, 33, 33, 53, 53, 65, 65, 69, 69, 74, 74, 82, 82, 84, 84, 91, 91, 105, 105, 131, 131, 142, 142, 197, 197, 219, 219, 230, 230, 236, 236, 241, 241, 241, 241, 246, 246, 249, 249, 274, 274, 320, 320, 329, 329, 371, 371]}, "(0, ζ, 0)": {"ζ = 0": [0, 0, 0, 36, 53, 63, 65, 68, 69, 69, 76, 78, 79, 84, 84, 87, 90, 92, 100, 106, 124, 129, 139, 147, 201, 208, 215, 219, 231, 232, 237, 239, 239, 242, 242, 242, 244, 246, 247, 255, 273, 290, 320, 320, 327, 330, 350, 371], "ζ = 1/4*": [42, 47, 60, 67, 68, 71, 73, 74, 75, 77, 78, 78, 87, 89, 89, 91, 98, 108, 113, 116, 126, 126, 127, 136, 213, 214, 222, 224, 233, 234, 236, 243, 248, 250, 252, 253, 258, 258, 261, 272, 285, 290, 312, 312, 326, 329, 338, 347], "ζ = 1/2": [68, 68, 68, 68, 70, 70, 76, 76, 79, 79, 83, 83, 86, 86, 88, 88, 103, 103, 112, 112, 138, 138, 148, 148, 217, 217, 226, 226, 236, 236, 237, 237, 258, 258, 264, 264, 272, 272, 280, 280, 296, 296, 302, 302, 327, 327, 332, 332]}, "(0, 0, ζ)": {"ζ = 0": [0, 0, 0, 36, 53, 63, 65, 68, 69, 69, 78, 78, 79, 84, 84, 87, 90, 92, 101, 106, 125, 129, 139, 147, 194, 201, 208, 215, 231, 232, 237, 237, 239, 242, 242, 243, 244, 246, 247, 254, 255, 291, 320, 320, 327, 346, 350, 371], "ζ = 1/4*": [26, 35, 39, 43, 61, 62, 63, 65, 67, 69, 70, 75, 82, 84, 85, 86, 93, 98, 102, 115, 118, 125, 140, 141, 201, 206, 208, 211, 226, 230, 231, 233, 235, 239, 240, 245, 250, 252, 254, 255, 256, 281, 317, 318, 337, 344, 348, 359], "ζ = 1/2": [40, 40, 50, 50, 62, 62, 62, 62, 67, 67, 74, 74, 85, 85, 87, 87, 103, 103, 109, 109, 121, 121, 135, 135, 208, 208, 215, 215, 218, 218, 227, 227, 236, 236, 241, 241, 254, 254, 257, 257, 269, 269, 314, 314, 343, 343, 346, 346]}}, "density_of_states": {"bin_width_cm-1": 20, "percent_of_modes": [0, 1, 4, 17, 14, 7, 6, 2, 0, 0, 5, 12, 11, 6, 4, 4, 6, 2, 0]}, "mean_frequency_cm-1": 177, "mean_frequency_by_element_cm-1": {"Er": 104, "Cu": 103, "S": 251}, "debye_temperature_of_the_mean_frequency_K": 339, "widest_gap_cm-1": 44, "branch_groups": [{"branches": 24, "range_cm-1": [0, 150], "kinetic_energy_percent": {"Er": 46, "Cu": 45}}, {"branches": 20, "range_cm-1": [194, 320], "kinetic_energy_percent": {"S": 90}}, {"branches": 4, "range_cm-1": [326, 372], "kinetic_energy_percent": {"S": 95}}], "zero_point_energy_meV_per_atom": 32.9, "vibrational_free_energy_meV_per_atom": {"50 K": 32, "100 K": 28, "200 K": 8, "298 K": -23, "600 K": -159, "1000 K": -398}, "vibrational_entropy_J_per_K_mol_atoms": {"50 K": 4.5, "100 K": 12.5, "200 K": 25.3, "298 K": 34.2, "600 K": 50.9, "1000 K": 63.5}, "isochoric_heat_capacity_J_per_K_mol_atoms": {"50 K": 8.0, "100 K": 15.1, "200 K": 21.3, "298 K": 23.1, "600 K": 24.5, "1000 K": 24.8}, "isochoric_specific_heat_at_298_K_J_per_g_K": 0.314, "mean_on_site_force_constant_N_per_m": {"Er": 136, "Cu": 50, "S": 127}, "rms_displacement_along_one_axis_at_298_K_Å": {"Er": 0.088, "Cu": 0.129, "S": 0.091}, "rms_displacement_along_one_axis_at_0_K_Å": {"Er": 0.035, "Cu": 0.055, "S": 0.05}, "rms_displacement_by_axis_at_298_K_Å": {"Er": {"a": 0.088, "b": 0.082, "c": 0.093}, "Cu": {"a": 0.132, "b": 0.138, "c": 0.117}, "S": {"a": 0.092, "b": 0.088, "c": 0.092}}}, "ground_state": {"method": "r²SCAN", "program": "our DFT code", "energy_above_hull_meV_per_atom": 0, "magnetic_order_without_4f_moments": "none"}, "notes_on_the_results": {"notes": ["The zone's boundary is listed only where a wave doubles the cell. The softest mode there has 56% of its kinetic energy on Er, 25% on Cu and 20% on S, and moves the atoms mostly along b."]}, "run_times": {"this_property": ["Our DFT code, r²SCAN single point (16 atoms, 96 k-points): 35 s on 4 vCPUs (AMD EPYC).", "Our DFT code, r²SCAN single point, 64 runs: from 17 s (16 atoms, 96 k-points) to 69 s (32 atoms, 48 k-points) on 16 vCPUs (AMD EPYC), summing to 44 min.", "Our DFT code, r²SCAN DFPT permittivity and Born charges with their ground state (16 atoms, 48 k-points, 384-point k-mesh for the field's response in a reduced basis): 4.0 min on 16 vCPUs (AMD EPYC).", "phonopy, phonon spectrum and thermal properties from given force constants (16 atoms): 2 s on 4 vCPUs (AMD EPYC).", "phonopy, phonon density of states from given force constants (16 atoms): 2 s on 4 vCPUs (AMD EPYC).", "phonopy, phonon dispersion from given force constants (16 atoms): 2 s on 4 vCPUs (AMD EPYC).", "Together these used 13 vCPU-hours."]}}